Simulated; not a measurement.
{"material": "amorphous SiO₂/largely crystalline HfO₂ with an oxide layer of 75% Ba and 25% Y", "family": "dipole layers between amorphous silica and largely crystalline hafnia", "design": {"dopant": "Ba", "codopant": "Y", "share": 25}, "added_cations_1e14_per_cm2": {"Ba": 5.44, "Y": 1.81}, "method": "Learned potentials made this structure. NEP89 quenched the two films, and PET-MAD relaxed them, and then, with every mass set to 25 u, melted the middle of the stack at 5000 K, held it at 3200 K for 4.5 ps, cooled it to 1400 K in 9 ps and then to 100 K, and relaxed it. r²SCAN at 500 eV (PAW, Γ point, dipole correction) then relaxed it for up to 12 steps, towards 0.12 eV/Å. Atoms tagged 0 stayed where the potentials put them, and those tagged 2 moved as one body. The undoped stacks' and crystalline oxides' values were calculated beforehand in the DFT code, with the same PAW files. A threshold shift is the vacuum step of a blank, which is the same stack with a layer of HfO₂, less this stack's.", "check_against_measurements": "This method missed its check: for six elements, differences between mean shifts were 0.32 V off, where 0.25 was allowed and predicting no change gives 0.44. That supports a large change's direction, and not its size. The other quantities are unchecked. No measured shift was compared for Ba. Measured with Y alone, in other stacks: −0.14 V for 0.1 nm of its oxide, and −0.22 V for 0.7 nm (Zheng et al., IEEE Transactions on Electron Devices, 2022).", "limits": "There is no silicon channel, gate metal or fixed charge, and the layer was put at the interface by hand. The potentials have no explicit long-range electrostatics. PET-MAD's energies favour large dipoles more than r²SCAN's do, so it probably exaggerates differences between layers. The slab's free faces can set its gap. The melt's height is fixed by an assumed volume for each oxide, which the added thickness mostly repeats.", "note": "This is one small glass. Its step scatters from glass to glass by 0.6 to 1.2 V, depending on the layer, so only the mean of many is a prediction. A state's shares are as the DFT code divides it among the atoms, and another division would give other shares.", "zero_of_the_shifts": "The blank only adds HfO₂ to HfO₂, which should shift nothing, yet its vacuum step lies 0.26 ± 0.05 V from that of the stack with no layer, for an unknown cause. So the zero of these shifts is unsure by about that much, and those from the blank were mostly more negative than the measured ones.", "threshold_shift_of_all_cells_V": {"mean": -1.22, "standard_error": 0.086, "cells": 128, "mean_from_the_stack_with_no_layer": -0.955}, "r2SCAN": {"vacuum_step_hafnia_less_silica_eV": -0.381, "slab_gap_eV": 4.013, "highest_filled_state_shares": {"Si": 0.0, "O": 0.95, "Hf": 0.04, "Ba": 0.0, "Y": 0.0}, "lowest_empty_state_shares": {"Si": 0.18, "O": 0.69, "Hf": 0.0, "Ba": 0.12, "Y": 0.0}, "threshold_shift_V": -1.313, "largest_force_left_eV_per_angstrom": 0.127, "dopants": {"Ba": {"effective_coordination_number": 5.34, "oxygen_bond_angstrom": 2.681, "share_of_its_oxygens_on_Si": 0.78, "share_of_its_oxygens_on_Hf": 0.41}, "Y": {"effective_coordination_number": 6.53, "oxygen_bond_angstrom": 2.324, "share_of_its_oxygens_on_Si": 0.45, "share_of_its_oxygens_on_Hf": 0.73}}, "Si_O_Si_bridges": 40, "oxygens_on_one_Si": 16, "O_O_bonds": 0}, "structure_from_the_learned_potentials": {"cell_angstrom": [10.5, 10.5, 29.0], "elements": "Si O O O O O Si O O O O O Si Si O Si O O O Si O O O Si O Si Si Si O O Si Si O Si Si Si O O O Si Si O Si O O Si O O O O O Si O Si O O O O Si O Si O Si O O O O O O O O O O O O O O O Hf Hf O O O O O Hf Hf Hf Hf O O O O O O O Hf O Hf Hf O Hf O Hf Hf O O O O O Hf O O O O O O Hf O O O Hf O O Hf Hf O Hf O O Hf O Hf Hf O Hf O O O O O O Hf Hf O Ba O O Ba Ba Ba O Ba Y O O O O Y Ba O", "tags": "11011111001111111000010010000111011000100000100000101010101000101110011111122212122121211121221121222221222111211212211212111112221221221112221111111111111111111", "positions_angstrom": [[0.49, 2.028, 11.396], [9.789, 7.034, 10.85], [5.498, 1.942, 7.572], [8.872, 10.444, 14.357], [2.769, 9.242, 12.197], [2.974, 6.229, 10.406], [1.944, 6.167, 9.134], [2.392, 0.333, 14.323], [8.62, 5.064, 6.473], [3.021, 6.167, 7.779], [3.607, 1.305, 12.134], [9.037, 4.501, 11.022], [7.712, 0.168, 15.458], [2.492, 0.21, 12.698], [4.727, 6.372, 12.475], [8.343, 6.007, 14.699], [4.891, 5.491, 14.986], [2.45, 4.68, 5.57], [6.457, 4.384, 7.801], [3.416, 8.642, 6.034], [3.221, 0.674, 7.212], [8.456, 5.841, 8.887], [1.993, 8.897, 6.829], [6.089, 3.212, 6.75], [8.854, 4.704, 13.746], [8.752, 9.887, 7.095], [2.376, 6.126, 6.264], [6.188, 8.374, 7.584], [5.011, 3.895, 5.747], [3.873, 1.748, 9.712], [3.447, 5.506, 11.902], [3.366, 2.546, 11.107], [9.232, 0.253, 5.795], [9.584, 5.698, 10.046], [8.731, 3.733, 12.426], [0.744, 7.982, 7.356], [3.233, 3.182, 7.565], [9.786, 8.64, 7.267], [1.274, 7.673, 8.888], [7.53, 5.58, 7.588], [8.826, 3.444, 6.374], [0.48, 1.343, 7.412], [0.002, 1.269, 5.853], [3.533, 9.895, 5.003], [0.618, 5.245, 9.36], [3.462, 3.5, 5.966], [7.404, 2.807, 5.902], [4.726, 8.61, 6.967], [8.807, 0.345, 8.414], [3.287, 2.171, 5.059], [9.644, 6.948, 14.779], [3.953, 1.818, 8.114], [1.792, 2.864, 10.947], [2.821, 0.724, 5.606], [2.176, 5.604, 12.847], [9.991, 2.781, 5.446], [1.017, 0.632, 12.045], [9.069, 2.975, 7.916], [5.403, 6.661, 13.992], [6.768, 6.92, 7.166], [9.789, 1.638, 8.473], [0.836, 6.633, 6.426], [2.781, 1.652, 15.273], [7.237, 9.408, 6.921], [4.013, 3.985, 11.454], [10.149, 1.741, 10.04], [10.103, 2.76, 12.528], [3.229, 7.18, 5.352], [1.272, 0.677, 5.092], [7.445, 2.804, 12.516], [7.848, 5.354, 16.134], [6.038, 8.631, 9.148], [0.869, 5.465, 19.788], [8.9, 5.26, 20.245], [8.978, 10.418, 18.357], [10.133, 5.29, 23.948], [2.076, 5.296, 23.987], [7.644, 3.548, 22.179], [2.753, 1.672, 18.151], [0.928, 0.041, 23.568], [6.368, 0.168, 18.198], [10.17, 3.54, 21.99], [2.077, 8.79, 23.987], [5.628, 7.834, 17.802], [4.877, 5.302, 23.929], [10.272, 10.359, 19.915], [3.508, 8.795, 22.452], [10.237, 3.682, 19.894], [2.491, 4.926, 18.731], [3.755, 8.827, 20.348], [4.879, 1.802, 23.93], [1.448, 3.072, 19.035], [10.17, 7.042, 21.991], [4.918, 7.047, 21.97], [3.901, 3.454, 18.235], [9.291, 1.785, 20.227], [8.761, 5.298, 22.475], [2.274, 5.335, 16.826], [8.76, 1.798, 22.474], [0.928, 7.043, 23.569], [7.646, 7.05, 22.179], [6.168, 0.05, 23.562], [4.877, 8.799, 23.926], [2.369, 8.836, 18.74], [0.929, 3.542, 23.569], [2.39, 0.042, 22.169], [4.917, 3.545, 21.974], [3.827, 10.414, 18.4], [8.538, 7.064, 18.353], [3.832, 5.133, 20.344], [6.17, 3.549, 23.562], [9.112, 3.541, 18.236], [6.287, 8.8, 20.07], [7.317, 5.3, 23.992], [3.816, 1.786, 20.237], [2.392, 3.545, 22.172], [10.133, 8.798, 23.946], [7.515, 8.848, 18.417], [3.317, 6.91, 18.672], [2.079, 1.791, 23.987], [6.573, 3.406, 18.07], [6.17, 7.05, 23.559], [6.199, 5.472, 19.44], [1.314, 0.232, 18.67], [5.034, 7.146, 19.784], [7.807, 5.125, 18.178], [1.613, 1.871, 16.395], [3.509, 1.795, 22.455], [7.32, 1.801, 23.997], [7.642, 0.051, 22.18], [5.237, 3.519, 19.766], [7.317, 8.801, 23.993], [3.508, 5.297, 22.454], [5.175, 0.112, 19.903], [2.389, 7.045, 22.168], [8.76, 8.801, 22.473], [0.991, 8.743, 20.348], [4.021, 1.291, 16.286], [6.439, 1.832, 20.073], [4.916, 0.048, 21.974], [10.137, 1.792, 23.943], [10.168, 0.038, 21.988], [10.185, 7.167, 19.75], [7.803, 1.744, 18.425], [6.262, 0.363, 14.707], [7.438, 0.332, 12.314], [7.552, 9.292, 16.364], [4.892, 8.019, 14.736], [3.771, 8.922, 9.877], [1.002, 4.327, 14.878], [0.094, 9.285, 16.083], [2.866, 8.749, 16.683], [0.578, 7.716, 12.673], [5.002, 9.742, 16.34], [8.919, 8.796, 20.3], [0.63, 7.849, 18.109], [7.046, 6.624, 13.878], [3.086, 2.922, 14.389], [3.852, 6.808, 16.457], [5.858, 3.127, 15.179], [7.916, 1.51, 16.387]]}, "structure_after_r2SCAN": {"cell_angstrom": [10.5, 10.5, 29.0], "elements": "Si O O O O O Si O O O O O Si Si O Si O O O Si O O O Si O Si Si Si O O Si Si O Si Si Si O O O Si Si O Si O O Si O O O O O Si O Si O O O O Si O Si O Si O O O O O O O O O O O O O O O Hf Hf O O O O O Hf Hf Hf Hf O O O O O O O Hf O Hf Hf O Hf O Hf Hf O O O O O Hf O O O O O O Hf O O O Hf O O Hf Hf O Hf O O Hf O Hf Hf O Hf O O O O O O Hf Hf O Ba O O Ba Ba Ba O Ba Y O O O O Y Ba O", "tags": "11011111001111111000010010000111011000100000100000101010101000101110011111122212122121211121221121222221222111211212211212111112221221221112221111111111111111111", "positions_angstrom": [[0.571, 1.855, 11.356], [9.89, 6.727, 10.897], [5.498, 1.942, 7.572], [8.917, 10.022, 13.767], [2.881, 9.018, 11.987], [2.885, 6.042, 10.338], [1.876, 6.062, 9.079], [2.482, 0.063, 14.1], [8.62, 5.064, 6.473], [3.021, 6.167, 7.779], [3.744, 1.078, 11.992], [9.069, 4.18, 10.779], [7.795, -0.195, 14.899], [2.612, -0.019, 12.487], [4.824, 6.314, 12.083], [8.292, 5.65, 14.304], [5.033, 5.257, 14.501], [2.45, 4.68, 5.57], [6.457, 4.384, 7.801], [3.416, 8.642, 6.034], [3.221, 0.674, 7.212], [8.439, 5.843, 8.888], [1.993, 8.897, 6.829], [6.089, 3.212, 6.75], [8.434, 4.222, 13.435], [8.752, 9.887, 7.095], [2.376, 6.126, 6.264], [6.188, 8.374, 7.584], [5.011, 3.895, 5.747], [3.886, 1.726, 9.686], [3.488, 5.4, 11.801], [3.43, 2.434, 11.133], [9.232, 0.253, 5.795], [9.599, 5.493, 9.976], [8.659, 3.313, 12.099], [0.744, 7.982, 7.356], [3.233, 3.182, 7.565], [9.786, 8.64, 7.267], [1.221, 7.592, 8.878], [7.53, 5.58, 7.588], [8.826, 3.444, 6.374], [0.48, 1.343, 7.412], [0.002, 1.269, 5.853], [3.533, 9.895, 5.003], [0.58, 5.096, 9.165], [3.462, 3.5, 5.966], [7.404, 2.807, 5.902], [4.726, 8.61, 6.967], [8.807, 0.345, 8.414], [3.287, 2.171, 5.059], [9.731, 6.322, 14.364], [3.953, 1.818, 8.114], [1.853, 2.76, 11.003], [2.821, 0.724, 5.606], [2.316, 5.559, 12.855], [9.991, 2.781, 5.446], [1.138, 0.426, 11.869], [9.069, 2.975, 7.916], [5.524, 6.495, 13.588], [6.768, 6.92, 7.166], [9.789, 1.638, 8.473], [0.836, 6.633, 6.426], [2.824, 1.48, 14.919], [7.237, 9.408, 6.921], [4.083, 3.875, 11.424], [10.244, 1.652, 9.991], [10.117, 2.536, 12.452], [3.229, 7.18, 5.352], [1.272, 0.677, 5.092], [7.487, 2.26, 11.944], [7.749, 5.077, 15.743], [6.079, 8.651, 9.15], [0.924, 5.164, 19.223], [8.98, 4.914, 19.737], [9.085, 10.09, 17.852], [10.237, 4.961, 23.432], [2.18, 4.966, 23.472], [7.748, 3.218, 21.664], [2.894, 1.392, 17.774], [1.032, -0.289, 23.052], [6.476, -0.15, 17.671], [10.274, 3.21, 21.475], [2.181, 8.46, 23.472], [5.708, 7.511, 17.306], [4.982, 4.972, 23.413], [10.364, 10.017, 19.426], [3.612, 8.465, 21.937], [10.325, 3.355, 19.382], [2.59, 4.627, 18.258], [3.87, 8.502, 19.837], [4.983, 1.472, 23.415], [1.574, 2.771, 18.62], [10.274, 6.712, 21.476], [5.023, 6.717, 21.455], [4.014, 3.173, 17.767], [9.376, 1.455, 19.699], [8.865, 4.968, 21.96], [2.341, 5.006, 16.361], [8.864, 1.468, 21.959], [1.032, 6.713, 23.054], [7.75, 6.72, 21.664], [6.273, -0.28, 23.047], [4.982, 8.47, 23.411], [2.46, 8.531, 18.252], [1.034, 3.212, 23.054], [2.494, -0.288, 21.654], [5.022, 3.216, 21.459], [3.938, 10.101, 17.908], [8.624, 6.724, 17.867], [3.934, 4.836, 19.843], [6.274, 3.219, 23.047], [9.226, 3.218, 17.702], [6.406, 8.472, 19.543], [7.422, 4.97, 23.476], [3.915, 1.46, 19.728], [2.496, 3.216, 21.657], [10.237, 8.469, 23.431], [7.609, 8.495, 17.852], [3.392, 6.608, 18.156], [2.184, 1.462, 23.471], [6.678, 3.058, 17.577], [6.274, 6.72, 23.044], [6.29, 5.133, 18.983], [1.422, -0.055, 18.215], [5.126, 6.833, 19.265], [7.888, 4.797, 17.748], [1.651, 1.612, 16.042], [3.613, 1.465, 21.94], [7.424, 1.472, 23.482], [7.746, -0.278, 21.665], [5.352, 3.202, 19.28], [7.422, 8.471, 23.477], [3.612, 4.967, 21.939], [5.311, -0.238, 19.398], [2.494, 6.715, 21.652], [8.864, 8.471, 21.958], [1.106, 8.411, 19.867], [4.11, 1.147, 15.868], [6.539, 1.49, 19.566], [5.021, -0.282, 21.458], [10.242, 1.462, 23.428], [10.272, -0.291, 21.472], [10.278, 6.87, 19.218], [7.914, 1.404, 17.912], [6.323, 0.077, 14.23], [7.281, -0.209, 11.758], [7.628, 8.957, 15.832], [4.952, 7.816, 14.329], [3.725, 8.674, 9.727], [0.835, 4.078, 14.589], [0.286, 9.623, 15.791], [2.925, 8.487, 16.198], [0.605, 7.627, 12.69], [5.051, 9.495, 15.874], [9.018, 8.475, 19.793], [0.651, 7.688, 17.592], [7.156, 6.513, 13.481], [2.951, 2.7, 13.94], [3.843, 6.521, 15.92], [6.032, 2.86, 14.761], [8.124, 1.123, 15.847]]}, "run_times": ["melt and quench of 2 cells with the learned potential PET-MAD, 64 runs (161 atoms): 1,936 to 6,638 s each on 4 vCPUs (AMD EPYC, Intel Xeon).", "r²SCAN relaxation, 128 runs (161 atoms): 107 to 960 s each on 16 vCPUs (AMD EPYC, Intel Xeon).", "HSE06 single point, 4 runs (161 atoms): 423 to 945 s each on 16 vCPUs (AMD EPYC, Intel Xeon)."]}